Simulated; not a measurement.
{"formula": "Rb3KPo2", "space_group": "P-4m2", "property": "orbital make-up of the electronic states", "method": {"name": "r²SCAN+rVV10, with Löwdin's projections of the states", "program": "our DFT code", "known_error": "In our tests on 61 crystals, our DFT code and VASP agreed within 0.05 eV on a centre and 1 point on a share nine times in ten, but another choice of orbitals often changes a share by 10 to 60% of itself, and typically moves a centre by 0.1 eV, or by 0.3 for an early metal's d and 0.7 for a metal's p."}, "notes": ["Our DFT code projects the states on free atoms' orbitals, made orthogonal by Löwdin's method, and our own script averages over energy, so counts and shares are approximate.", "A shell's centre is the mean energy of the middle 80% of its filled states, over all its element's atoms, and its marks are the means around their 10% and 90% points. Its count includes its share of the bonds, so a formally empty shell has one too.", "Energies are from the valence-band top, and states are counted down to −17 eV. A shell may have gaps between its marks, so its centre is a mean and needn't be a level. Weight in a distant band can pull a mark far out, and the centre too.", "The shares of the highest filled and the lowest empty state are means over any states that are degenerate with them. Those within 0.3 eV can differ, since a flatter band nearby can outweigh that state.", "These states are calculated without spin–orbit coupling, which would split Po 6p and Rb 4p.", "The remaining notes are on the crystal's structure and ground state.", "Nearly all the compounds of Po from which the hull is built are copies of like elements' compounds, so a missing competing phase is likelier than usual.", "Without spin–orbit coupling, the gap in r²SCAN+rVV10 of a compound of Pb, Bi or Po can be far wider than the real one, as it is in PbTe and Bi₂Te₃.", "With spin–orbit coupling a gap in r²SCAN+rVV10 is usually too narrow, so it needn't be nearer the real one than the gap without."], "caution": "Some of these results are doubtful; see the notes after them.", "values": {"filled_shells": {"Rb 4p": {"electrons_per_atom": 6.0, "centre_eV": -11.02, "lower_mark_eV": -11.3, "upper_mark_eV": -10.7}, "K 3p": {"electrons_per_atom": 6.0, "centre_eV": -13.91, "lower_mark_eV": -13.9, "upper_mark_eV": -13.9}, "Po 6p": {"electrons_per_atom": 5.3, "centre_eV": -0.27, "lower_mark_eV": -0.7, "upper_mark_eV": -0.1}}, "shares_within_0.3_eV_of_the_valence_band_top_percent": {"Po 6p": 94, "the rest": 6}, "shares_within_0.3_eV_of_the_conduction_band_bottom_percent": {"Po 6p": 5, "the rest": 95}, "shares_of_the_highest_filled_state_percent": {"Po 6p": 97, "the rest": 3}, "shares_of_the_lowest_empty_state_percent": {"the rest": 100}}, "structure": {"cell": {"a": 6.06, "c": 8.567}, "sites": [["Rb", "1a", 0, 0, 0], ["Rb", "1b", 0.5, 0.5, 0], ["Rb", "1c", 0.5, 0.5, 0.5], ["K", "1d", 0, 0, 0.5], ["Po", "2g", 0, 0.5, 0.2557]], "relaxed_in": "r²SCAN+rVV10", "starting_structure": "a guess, made by putting other elements into another crystal's structure, with its cell estimated from like compounds, by learned potentials and a fit to DFT's volumes"}, "ground_state": {"method": "r²SCAN+rVV10", "program": "our DFT code", "energy_above_hull_meV_per_atom": 24, "magnetic_order": "none"}, "notes_on_the_results": {"notes": ["The highest energy at which Rb 4p holds most of the states is −10.84 eV, with no empty range between that and the next filled states. The highest energy at which K 3p holds most of the states is −13.84 eV, and the next band begins 2.35 eV above that.", "The rest of the states lies in shells that aren't named, such as most elements' outer s, or in no orbital, as between the atoms. At the conduction-band bottom it is so large that the named shells are a poor description. Most metals' empty p shells aren't projected on, so their neighbours' counts and shares take in part of that weight."]}, "run_times": {"this_property": ["Our DFT code, r²SCAN+rVV10 single point with density of states (6 atoms, 48 k-points, 567-point k-mesh for the density of states): 26 s on 16 vCPUs (Intel Xeon)."]}}